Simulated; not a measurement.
{"fragment": "SiH2I2", "formula": "SiH2I2", "covered_by": "CH2CHCH2*, 7 in the cell, or 6.3 a nm²", "face": "CoSi₂(111)", "about": "Part of a network of reactions for the thermal atomic layer deposition of CoSi2 on itself. The slab was cut from the crystal at rev-vdW-DF2's lattice (a = 5.349 Å), and is 10.7 Å thick, with its lowest 50% of atoms held and Si outermost. In rev-vdW-DF2 it had the lowest surface energy of 18 endings of 9 low-index faces that aren't polar, each in its smallest cell, at chemical potentials midway between those of the film's equilibria with its two neighbouring solids. In rev-vdW-DF2's tests of this slab with Cl, CO and an adatom, a finer k-mesh than the energies' moved an energy of adsorption by up to 0.02 eV (1.6%), a wider cell (where the site was the same) by 0.01 eV (1.2%), and more held layers by 0.09 eV (7.5%), where the percentages are of those energies' mean size.", "method": "Plane-wave PAW DFT in our DFT code. rev-vdW-DF2 made the structures and vibrations, from starts that learned potentials proposed, and r²SCAN+rVV10, optB88-vdW and RPBE are single points on those structures. optB88-vdW is close kin to rev-vdW-DF2, so their agreement shows little. RPBE has no dispersion, so it binds large fragments too weakly, to the slab and to each other. A star marks what is adsorbed. Energies are electronic, with no zero-point energy unless they say so. PET-MAD ran with D3 dispersion. The slab is Co36Si72, with its lowest 54 atoms held, in a cell of 1.12 nm² by 30 Å, with a dipole correction. Its k-mesh is 2×2 shifted for structures and 3×3 shifted for energies, which are extrapolated from a Gaussian smearing of 0.2 eV. Each energy had a search for lower electronic states. rev-vdW-DF2's also tested for a magnet, and the other methods have spin only where it found one. In a bond or a structure the slab's atoms are marked (s) and the layer's (l), and z is from the slab's highest atom under the layer alone. Atoms count as bonded within 1.22 times the sum of their covalent radii plus 0.1 Å, and hollows of different stacking aren't told apart. Wavenumbers are with the slab held still, so by the reduced mass the stretch of a bond to one of its atoms is too low, by up to about half where that atom is much the lighter. The layer is held still too, so the stretch of a heavy atom's bond to one of its light atoms can be several times too low. The layer's copies are spectators, and whatever the equation names is added to them. Every structure has that same count, which stay whole on the slab but are arranged anew, and its energy is taken against the layer alone, as its own search arranged it, which needn't be the lowest way. What is added can squeeze the spectators into the rest of a small cell, which can cost more than on a wide face at this coverage. Only a metal atom that is added, bare or in a complex, may bond to spectators, and not if one of its ligands is their like. Any other bond to one counts as another species, and so as another step. Whether such a layer would form, or last at a process's temperature, isn't tested here.", "the_layer_alone_in_rev-vdW-DF2": {"copies_by_their_bonds": {"C to 1 Si": 5, "C to 1 Co; C to 1 Si (×2)": 2}, "it_rebuilds_the_face": "It moves atoms of the slab by up to about 0.9 Å."}, "known_errors": ["Against 9 binding energies of H, O and small molecules on Ru, Rh and Ir, derived from measurements, the mean absolute error was 0.33 eV (29% of the mean size) in rev-vdW-DF2, 0.49 (43%) in r²SCAN+rVV10, 0.33 (29%) in optB88-vdW and 0.29 (25%) in RPBE. In rev-vdW-DF2, all of them were too strong. RPBE's error is mostly that of NH₃ and two alkanes, which it binds too weakly or not at all. In rev-vdW-DF2, 7 differences between them of over 0.2 eV (0.61 on average) were 25% off, and 100% had the right sign. So rev-vdW-DF2 missed our pass mark (0.2 eV and 25%, with differences under 50% off and 85% right in sign). Trends between faces are barely tested. No measured case had a halogen, a precursor or a large ligand, or was on Mo or a compound.", "That check is of clean faces. Among spectators only two values were checked, water's binding among O on Ru and CO's barrier to burning among O on Rh (with 0.44 of a layer, against the measured 0.5), and the mean absolute error was 0.18 eV (20% of the mean size) in rev-vdW-DF2, 0.33 (37%) in r²SCAN+rVV10, 0.18 (21%) in optB88-vdW and 0.27 (30%) in RPBE. These are too few for a pass.", "A lower arrangement may exist. A fragment that is no step's reactant has seldom had such a start.", "Of 161 random states and tops on covered faces, a search twice as long from another seed found one lower by over 0.1 eV for 29 (18%), by 1.12 eV at most, and only a higher one for 25. It found one for 1 of the 2 that had none.", "In 14 random cases with no spin in the narrower cells, VASP's r²SCAN+rVV10 gave the saddles' heights over their two ends within 0.008 eV of this program's on average (1.0% of their mean size), and 0.04 eV at worst."], "search": "The learned potential PET-MAD relaxed 112 starts, and then 64 changes to the lowest. The starts brought the free molecule down onto the layer or into a hole in it, or took its poses from the clean face, so a lower form may lie behind a barrier. Some were set aside, as two spectators came within bonding distance (18 starts); a spectator rose out of contact with the slab (6 starts); a spectator broke up (4 starts); it bonded to a spectator (3 starts); one of the slab's atoms left its site (1 start). Another learned potential relaxed the lowest again. DFT relaxed 6 of the proposed structures.", "reaction": "SiH2I2(g) → SiH2I2*", "its_energy_eV": {"covered": {"rev-vdW-DF2": -0.48, "r²SCAN+rVV10": -0.49, "optB88-vdW": -0.67, "RPBE": 0.35, "range": "1.02 eV, 205% of their mean size (0.19 eV without RPBE)", "signs": "differ, but only by RPBE's"}, "clean": {"rev-vdW-DF2": -0.53, "r²SCAN+rVV10": -0.53, "optB88-vdW": -0.63, "RPBE": 0.24}}, "rise_from_the_clean_face_eV": {"rev-vdW-DF2": 0.05, "r²SCAN+rVV10": 0.04, "optB88-vdW": -0.04, "RPBE": 0.11, "range": "0.15 eV, of values near zero (0.09 eV without RPBE)", "signs": "differ"}, "in_rev-vdW-DF2": {"bonded": "it lies clear of the slab", "bonded_on_the_clean_face": "no bond to the slab", "bonds_to_the_slab_Å": "none, and the nearest contact is 4.47 Å", "own_bonds_Å": {"I1–Si2": 2.46, "Si2–H3": 1.48, "Si2–H4": 1.48, "Si2–I5": 2.46}, "bader_charge_e": 0.03, "bader_charges_e": {"I1": -0.51, "Si2": 2.28, "H3": -0.62, "H4": -0.62, "I5": -0.5}, "work_function_eV": {"the_layer_alone": 4.17, "with_it": 4.29}, "wavenumbers_cm-1": "15 19 24 25 29 81 92 307 373 487 648 754 868 2185 2240", "to_the_nearest_spectators_Å": ["H4–H(l) 2.09", "H4–H(l) 2.35", "I5–H(l) 3.22"], "structure_Å": "I1 0.00 0.00 6.19; Si2 1.91 -1.42 5.56; H3 3.01 -1.17 6.52; H4 2.26 -1.09 4.16; I5 1.35 -3.82 5.60; H(l) 2.27 0.80 3.27; H(l) 0.60 -1.40 2.53; H(l) 1.37 -6.98 4.98"}, "notes_on_the_results": {"doubts": ["SiH2I2*, with the layer, moves an atom of the slab by about 0.93 Å, so it doesn't simply lie on the face as that was cut."]}, "run_times": ["a search for a fragment's layers with the learned potential PET-MAD (196 atoms): 9,457 s on 16 vCPUs (AMD EPYC).", "anneals by molecular dynamics, and relaxations with a learned potential, and not DFT (164 atoms): 122 s on one shared H100.", "relaxations with a learned potential, and not DFT, 2 runs (164 to 169 atoms): 2 s each on one shared H100.", "rev-vdW-DF2 relaxation of a slab in our DFT code, 11 runs (164 to 169 atoms): 127 to 355 s each on 16 vCPUs (AMD EPYC, Intel Xeon).", "rev-vdW-DF2 single point on a slab in our DFT code, with a search for lower electronic states, 3 runs (164 to 169 atoms): 62 to 585 s each on 16 vCPUs (AMD EPYC, Intel Xeon).", "a search for a fragment's poses with the learned potential PET-MAD (113 atoms): 597 s on 16 vCPUs (AMD EPYC).", "a search for a fragment's poses among spectators with the learned potential PET-MAD (169 atoms): 2,736 s on 16 vCPUs (Intel Xeon).", "r²SCAN+rVV10 single point on a slab in our DFT code, with a search for lower electronic states, 2 runs (164 to 169 atoms): 289 to 580 s each on 16 vCPUs (AMD EPYC, Intel Xeon).", "optB88-vdW single point on a slab in our DFT code, with a search for lower electronic states, 2 runs (164 to 169 atoms): 96 to 153 s each on 16 vCPUs (AMD EPYC, Intel Xeon).", "RPBE single point on a slab in our DFT code, with a search for lower electronic states, 2 runs (164 to 169 atoms): 72 to 73 s each on 16 vCPUs (AMD EPYC).", "rev-vdW-DF2 force constants of an adsorbate by finite differences in our DFT code (169 atoms): 737 s on 16 vCPUs (AMD EPYC)."]}